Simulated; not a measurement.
{"formula": "C12H6Cl2N4O5", "space_group": "P-1", "property": "refractive index and optical absorption", "method": {"name": "r²SCAN+rVV10 by independent particles, moved to HSE06's gap, without excitons, local fields, phonons or spin–orbit coupling", "program": "dft", "known_error": "In our tests on three crystals of molecules or rare-gas atoms the refractive index was 6 to 9% too high, partly because their relaxed cells are denser than the measured ones."}, "notes": ["Local fields, which are strong in a molecule or a molecular ion, would lower the index most along its bonds, and can halve the birefringence, though they hardly changed a carbonate's.", "The onsets rest on HSE06's gap, which is too narrow in such crystals, and leave out excitons, which lower a real edge and so take back much of that error, or reverse it. In our two tests, that gap lay 0.3 and 0.4 eV above the measured edge of absorption.", "Coordinates of k are in the reciprocal axes of the conventional cell.", "The remaining notes are on the crystal's structure and ground state.", "In a crystal of molecules, the gap in r²SCAN+rVV10 was typically 35 to 45% narrower than by G₀W₀ in our tests."], "structure": {"cell": {"a": 8.039, "b": 9.47, "c": 9.959, "alpha": 80.56, "beta": 69.63, "gamma": 72.9}, "sites": [["C", "2i", 0.0839, 0.0701, 0.1356], ["C", "2i", 0.0852, 0.2708, 0.9565], ["C", "2i", 0.1018, 0.7121, 0.0149], ["C", "2i", 0.1019, 0.9149, 0.8364], ["C", "2i", 0.1003, 0.7067, 0.5096], ["C", "2i", 0.1751, 0.8225, 0.4287], ["C", "2i", 0.1804, 0.1592, 0.0314], ["C", "2i", 0.175, 0.6089, 0.6059], ["C", "2i", 0.1956, 0.8056, 0.9137], ["C", "2i", 0.3324, 0.8336, 0.454], ["C", "2i", 0.335, 0.6216, 0.6204], ["C", "2i", 0.4149, 0.7345, 0.5449], ["H", "2i", 0.1103, 0.5219, 0.6642], ["H", "2i", 0.1559, 0.3436, 0.8763], ["H", "2i", 0.1708, 0.9893, 0.7575], ["H", "2i", 0.3262, 0.1421, 0.0105], ["H", "2i", 0.3399, 0.7929, 0.8958], ["H", "2i", 0.4617, 0.2529, 0.4427], ["O", "2i", 0.0872, 0.2801, 0.6254], ["O", "2i", 0.1536, 0.3866, 0.4108], ["O", "2i", 0.3115, 0.0791, 0.3736], ["O", "2i", 0.3497, 0.9031, 0.1587], ["O", "2i", 0.4198, 0.0674, 0.6434], ["N", "2i", 0.059, 0.3207, 0.5106], ["N", "2i", 0.0852, 0.9226, 0.3431], ["N", "2i", 0.1823, 0.9566, 0.2162], ["N", "2i", 0.4136, 0.9575, 0.3885], ["Cl", "2i", 0.2202, 0.5715, 0.1069], ["Cl", "2i", 0.4363, 0.4967, 0.7336]], "relaxed_in": "r²SCAN+rVV10", "starting_structure": "a measured one from the Crystallography Open Database"}, "values": {"refractive_index_at_long_wavelengths": 1.9, "electronic_permittivity": 3.6, "refractive_index_at_589_nm": 2.01, "refractive_index_at_589_nm_by_polarisation": {"at 41° from b": 1.6, "at 21° from a": 2.02, "at 44° from c": 2.35}, "birefringence_at_long_wavelengths": 0.595, "birefringence_at_589_nm": 0.751, "abbe_number": 8.1, "onset_of_direct_absorption_at_1_per_μm_eV": 3.07, "onset_above_band_gap_eV": 0.03, "onset_of_direct_absorption_at_10_per_μm_eV": 3.15, "direct_absorption_at_589_nm_per_μm": 0, "efficiency_of_an_ideal_solar_cell_0.5_μm_thick_by_direct_absorption_percent": 3.7}, "ground_state": {"method": "r²SCAN+rVV10", "program": "dft", "energy_above_hull_meV_per_atom": 569, "magnetic_order": "none"}, "notes_on_the_results": {"notes": ["Every transition is moved up by 0.79 eV, which makes the least direct gap 3.07 eV, as in HSE06. The band gap in HSE06 is 3.04 eV, and without phonons nothing is absorbed between the two.", "The transition across r²SCAN+rVV10's least direct gap, at a point near k = (0.2, −0.22, 0.28), is weak: its Kane energy 2|p|²/m is 0.05 eV, as a mean over polarisations. The first transition at that point whose mean Kane energy is 1 eV or more lies 2.25 eV higher. But absorption is strong just above that gap, so the transition across the least direct gap doesn't describe the edge.", "Some polarisation reaches 1 per μm at 3.07 eV, and at 3.19 eV all of them do, a spread of 0.12 eV. The first polarisation lies at 45° from c and the last at 57° from c, 85° apart.", "Up to 10 eV, the mean ε₂, smoothed by 0.1 eV, has peaks of 3.8 at 3.3 eV, 4.0 at 4.1 eV and 4.0 at 6.2 eV.", "Sunlight (AM1.5G) offers 1.6 mA/cm² above the band gap of 3.04 eV, of which a film 500 nm thick on a mirror, with no reflection at its front, absorbs 1.5. With only the radiative loss of a perfect absorber with that gap, a film's efficiency would be 3.7%."]}, "run_times": {"this_property": ["HSE06 single point with band energies (58 atoms, 18 k-points, bands at 8 k-points): 55 s on 32 vCPUs (Intel Xeon).", "r²SCAN+rVV10 single point with independent-particle optics (58 atoms, 36 k-points, 272 bands, k·p interpolation between the k-points): 63 s on 16 vCPUs (Intel Xeon).", "r²SCAN+rVV10 single point with independent-particle optics (58 atoms, 36 k-points, 1 k-point for the optics, 78 empty bands): 54 s on 16 vCPUs (Intel Xeon).", "Together these used 61 vCPU-minutes."]}}